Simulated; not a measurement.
{"material": "amorphous La₉₂Hf₈ oxide", "nominal_atomic_percent": {"Hf": 3.15, "La": 36.22, "O": 60.63}, "how_its_cells_were_made": "The learned potential PET-MAD-S 1.6 cooled 6 melts of about 100 atoms (starting temperature 3500 to 4100 K) at 77 to 270 K/ps, with its pressure corrected to DFT's, to 45% of their starting temperature, and then to 300 K in a few ps. VASP, in r²SCAN+rVV10 without spin, then relaxed each glass's atoms and volume at 0 K. Springs kept the hot anions from pairing. So fast a quench leaves more disorder than a real glass has, and the composition may really crystallise or unmix.", "cell": "Number 2 of 6. One cell's values scatter about the glass's.", "atoms_in_the_cell": {"Hf": 3, "La": 36, "O": 60}, "structure": {"method": "A learned potential's quench, last relaxed in r²SCAN+rVV10 by our DFT code.", "cubic_cell_side_angstrom": 11.841, "positions_angstrom": {"Hf": [[6.07, 9.64, 0.16], [8.25, 2.56, 5.49], [11.3, 10.46, 9.08]], "La": [[4.36, 10.16, 3.08], [3.05, 8.4, 9.6], [9.78, 9.95, 2.64], [9.88, 5.2, 9.21], [4.07, 3.97, 11.55], [11.67, 7.67, 6.46], [9.95, 5.88, 3.52], [9.26, 10.98, 6.1], [3.25, 1.68, 2.52], [7.79, 5.71, 6.31], [11.7, 3.66, 5.81], [1.06, 8.73, 3.17], [11.22, 1.89, 2.76], [1.69, 11.02, 0.29], [1.83, 4.94, 8.52], [6.3, 5.96, 9.96], [6.21, 2.72, 8.06], [7.01, 8.41, 4.74], [11.28, 8.09, 11.64], [3.87, 7.14, 1.1], [7.67, 6.91, 1.18], [5.45, 0.91, 11.08], [6.23, 4.24, 3.09], [8.48, 3.42, 0.18], [3.66, 7.88, 6.12], [9.08, 11.51, 11.4], [3.62, 2.74, 5.72], [2.56, 1.24, 8.66], [5.41, 11.12, 6.9], [2.17, 5.37, 3.76], [10.21, 1.73, 8.2], [0.64, 5.08, 0.68], [7.09, 0.45, 2.53], [0.27, 2.22, 11.07], [1.24, 11.48, 5.52], [8.05, 9.04, 8.95]], "O": [[9.89, 9.41, 10.38], [0.95, 9.48, 10.13], [2.08, 4.52, 5.95], [11.5, 0.07, 10.59], [7.43, 9.76, 6.87], [0.4, 11.68, 7.76], [1.84, 3.9, 10.76], [8.55, 3.5, 7.58], [7.43, 1.02, 6.57], [5.31, 11.3, 1.13], [3.23, 0.5, 6.58], [4.24, 9.35, 7.96], [7.77, 2.37, 3.56], [6.64, 7.99, 10.91], [5.06, 2.5, 1.26], [11.72, 9.89, 1.24], [3.2, 7.61, 3.43], [9.45, 11.52, 8.76], [10.14, 1.6, 5.71], [1.1, 1.35, 1.31], [0.26, 6.86, 4.32], [1.53, 1.84, 4.49], [4.81, 0.56, 3.78], [11.64, 6.0, 10.51], [5.79, 8.47, 1.91], [9.29, 7.37, 5.35], [1.7, 9.19, 5.47], [11.08, 10.44, 4.54], [3.98, 3.76, 3.75], [5.83, 6.95, 6.25], [8.35, 5.58, 11.05], [10.83, 3.22, 0.91], [5.09, 0.85, 8.73], [6.45, 3.65, 5.71], [7.92, 9.98, 1.04], [8.07, 6.65, 8.48], [6.17, 3.48, 10.25], [2.95, 0.92, 10.94], [2.27, 10.85, 2.65], [3.92, 9.25, 11.72], [5.66, 5.55, 0.82], [0.09, 4.25, 3.36], [7.24, 6.31, 3.7], [9.94, 7.59, 1.79], [3.87, 6.24, 10.35], [7.55, 1.25, 0.24], [7.98, 10.59, 4.09], [9.41, 4.24, 5.1], [2.78, 4.86, 1.45], [8.42, 4.79, 1.95], [2.05, 7.18, 7.81], [3.72, 3.3, 8.07], [6.81, 10.75, 10.45], [11.39, 5.45, 7.36], [5.0, 9.57, 5.17], [1.34, 7.3, 1.14], [9.93, 2.94, 10.14], [10.45, 9.29, 7.63], [0.58, 2.76, 8.22], [9.66, 0.34, 1.91]]}}, "density": {"method": "The volume that VASP's r²SCAN+rVV10 gave after the learned potential's quench.", "known_error": "It was 4% from the measured density (root mean square) in 45 oxide glasses and dense films.", "g_per_cm3": 6.5}, "thermal_conductivity": {"method": "Calculated by the harmonic theory of Allen and Feldman, in r²SCAN+rVV10 without spin, by our plane-wave PAW DFT code. That relaxed the cell's atoms again at its volume, to 0.003 eV/Å, and found its force constants by perturbation theory, at 500 eV and Γ. They were interpolated to 4×4×4 wavevectors, with the long-ranged forces of the Born charges. A mode's diffusivity sums its couplings to the others by the heat flux, and we gave that sum's delta function a Gaussian's standard deviation of 0.79 meV, which is four spacings of the lower half of the modes. The modes have Bose–Einstein statistics, and the structure is frozen at every temperature. Anharmonicity, the long free paths of sound waves, any electrons' heat and a film's interfaces are left out.", "known_error": "It usually reads low, and it failed its check on films. For about 55 bulk oxide glasses at room temperature, it gave a median 0.8 of the measured value, and 0.65 to 1.1 for eight in ten. About a quarter of those were measured as diffusivities, which we multiplied by our own heat capacities. For 19 oxide and nitride films the median was 0.8 too, but that range was 0.5 to 1.6, and it predicted the changes between one laboratory's films no better than assuming none. In–Zn and In–Ga–Zn oxides read 0.45 to 0.75, and no oxide of Hf or Zr could be checked. Other temperatures are nearly unchecked, and the cold values can be much lower still, as Si₃N₄'s was at 100 K.", "at_300_k_w_per_m_k": 0.721, "along_x_y_and_z_at_300_k_w_per_m_k": [0.678, 0.736, 0.75], "by_temperature_w_per_m_k": {"100 K": 0.441, "150 K": 0.567, "200 K": 0.643, "250 K": 0.691, "300 K": 0.721, "400 K": 0.756, "500 K": 0.774, "600 K": 0.784}}, "dielectric_response": {"method": "Perturbation theory in r²SCAN+rVV10 by our DFT code, on a shifted 2×2×2 mesh, with the ions' part from the harmonic modes at Γ. One soft mode can dominate that part in a cell.", "known_error": "These weren't themselves checked against measurements. In 356 oxide cells both constants were a median 2% above those of a method in VASP, whose static constant erred by about 25% against measured oxides. That one was 1.6 to 1.8 times too high for five of nine films with much La or Zr, and only 0.4 to 0.6 of the four highest measured constants, those of Nb₂O₅, SrTa₂O₆, LaLuO₃ and a bismuth borate.", "electronic_dielectric_constant": 4.36, "static_dielectric_constant": 26.9, "mean_born_charges_e": {"Hf": 4.79, "La": 4.07, "O": -2.68}}, "notes_on_the_results": {"remarks": ["2 of the 6 melts showed Bragg peaks at first, and ended amorphous only when cooled again, faster."]}, "run_times": ["r²SCAN+rVV10 relaxation, perturbation theory with a field and Allen–Feldman sums in our DFT code (99 atoms): 831 s on 16 vCPUs (AMD EPYC)."]}